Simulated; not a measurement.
{"formula": "RbCa(CO3)F", "space_group": "P-62m", "property": "electric field gradients and quadrupole couplings", "method": {"name": "r²SCAN", "program": "dft", "known_error": "In our tests on 74 crystals, 83 quadrupole couplings of various elements lay typically 10% from the measured ones, and within 25% four times in five, though small ones can be far off."}, "notes": ["The gradients are for atoms at rest. Vzz is the tensor's principal value of largest size. A coupling is the size of eQVzz/h, for the isotope's tabulated quadrupole moment Q (Stone, IAEA, INDC(NDS)-0833, 2021). A site's number counts its element's sites in the structure's order.", "The remaining notes are on the crystal's structure and ground state.", "The gap in r²SCAN is typically 20 to 30% too narrow, by our tests."], "caution": "Some of these results are doubtful; see the notes after them.", "values": {"sites": {"Rb": {"Vzz_1e21_V_per_m2": 2.6, "asymmetry": 0.8, "Vzz_axis": "at right angles to c (towards a neighbouring F)", "isotope": "87Rb", "quadrupole_coupling_size_MHz": 8.4, "highest_NQR_line_MHz": 4.63}, "Ca": {"Vzz_1e21_V_per_m2": -1.86, "asymmetry": 0.38, "isotope": "43Ca", "quadrupole_coupling_size_MHz": 1.84, "highest_NQR_line_MHz": 0.388}, "C1": {"Vzz_1e21_V_per_m2": 2.94, "asymmetry": 0.0}, "C2": {"Vzz_1e21_V_per_m2": 3.04, "asymmetry": 0.0}, "O1": {"Vzz_1e21_V_per_m2": -12.7, "asymmetry": 0.9, "isotope": "17O", "quadrupole_coupling_size_MHz": 7.85, "highest_NQR_line_MHz": 2.11}, "O2": {"Vzz_1e21_V_per_m2": 11.5, "asymmetry": 0.8, "isotope": "17O", "quadrupole_coupling_size_MHz": 7.1, "highest_NQR_line_MHz": 1.94}, "F": {"Vzz_1e21_V_per_m2": 0.7, "asymmetry": 0.77}}}, "structure": {"cell": {"a": 9.163, "c": 4.433}, "sites": [["Rb", "3f", 0.2812, 0, 0], ["Ca", "3g", 0.6125, 0, 0.5], ["C", "1b", 0, 0, 0.5], ["C", "2d", "1/3", "2/3", 0.5], ["O", "3g", 0.8599, 0, 0.5], ["O", "6k", 0.2054, 0.516, 0.5], ["F", "3f", 0.6157, 0, 0]], "relaxed_in": "r²SCAN", "starting_structure": "a measured one from the Crystallography Open Database"}, "ground_state": {"method": "r²SCAN", "program": "dft", "energy_above_hull_meV_per_atom": 0, "magnetic_order": "none"}, "notes_on_the_results": {"notes": ["Where the asymmetry is near 1, Vzz's sign and axis say little."]}, "run_times": {"this_property": ["r²SCAN single point with electric field gradients (21 atoms, 144 k-points): 14 s on 4 vCPUs (AMD EPYC)."]}}